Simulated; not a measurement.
{"formula": "AgCrZrS4", "space_group": "P2", "property": "relaxed structure and formation energy", "method": {"name": "r²SCAN", "program": "dft", "known_error": "On compounds other than oxides and halides in our tests, it missed measured formation enthalpies by 0.06 eV per atom and volumes by 1.6% on average. Its competing phases and elements may have used any of our builds. Put on one zero, their energies agreed within 0.13 meV per atom in nine of ten, but about one magnetic run in fifty ended in another state."}, "notes": ["A learned potential took the relaxation's first steps, and DFT finished it. No distortion of lower symmetry was looked for, except any that an order of spins or orbitals brings, so the crystal may be unstable against one.", "The hull is built from a list of measured and predicted phases of these elements, in the same method. Most of those were relaxed by a learned potential and then loosely by DFT, which in a few left the potential's cell as it was.", "In our tests the cohesive energies of 22 transition metals missed by 0.4 eV per atom on average, and a compound carries its elements' errors in proportion.", "A label such as Ag1 counts that element's sites, in the structure's order.", "The formation energy is relative to fcc Ag, antiferromagnetic bcc Cr, ω-Zr (lower in r²SCAN than its usual form) and orthorhombic S₈.", "The relaxed crystal is itself among the listed phases, one from the Materials Project.", "Its gap is called direct or indirect in the zone of the magnetic cell, which is twice as large as the crystal's primitive cell and folds its bands.", "r²SCAN can choose the wrong magnetic order, or give one to a crystal that really has none."], "caution": "Some of these results are doubtful; see the notes after them.", "structure": {"cell": {"a": 6.195, "b": 7.175, "c": 6.522, "beta": 95.22}, "sites": [["Ag", "1a", 0, 0, 0], ["Ag", "1a", 0, 0.4361, 0], ["Cr", "1b", 0, 0.0223, 0.5], ["Cr", "1d", 0.5, 0.2767, 0.5], ["Zr", "1b", 0, 0.5117, 0.5], ["Zr", "1d", 0.5, 0.7869, 0.5], ["S", "2e", 0.1789, 0.7804, 0.7224], ["S", "2e", 0.1982, 0.2585, 0.7137], ["S", "2e", 0.3048, 0.0393, 0.2905], ["S", "2e", 0.3225, 0.517, 0.2795]], "relaxed_in": "r²SCAN", "before_relaxation": {"source": "a calculated one from the Alexandria database", "space_group": "P2", "cell": {"a": 6.172, "b": 7.153, "c": 6.583, "beta": 94.93}, "sites": [["Ag", "1a", 0, 0, 0], ["Ag", "1a", 0, 0.4444, 0], ["Cr", "1b", 0, 0.0183, 0.5], ["Cr", "1d", 0.5, 0.276, 0.5], ["Zr", "1b", 0, 0.5044, 0.5], ["Zr", "1d", 0.5, 0.7864, 0.5], ["S", "2e", 0.1764, 0.7782, 0.7221], ["S", "2e", 0.1999, 0.253, 0.7146], ["S", "2e", 0.3041, 0.0395, 0.2912], ["S", "2e", 0.3254, 0.5137, 0.2788]]}}, "values": {"formation_energy_eV_per_atom": -1.166, "energy_above_hull_meV_per_atom": 28, "cohesive_energy_eV_per_atom": 4.57, "band_gap_eV": 1.12, "gap_is_direct": false, "least_direct_gap_eV": 1.2, "density_g_per_cm3": 4.36, "volume_Å3_per_atom": 20.62, "magnetic_order": "antiferromagnetic", "kind_of_order_is_decided_in_this_method": true, "net_moment_μB_per_formula_unit": 0.0, "dimensions_of_bonding": 3, "is_polar": true, "nearest_neighbours_Å": {"Cr–S": 2.43, "Zr–S": 2.51, "Ag–S": 2.57}, "neighbours": {"Ag1": "6 S (2 at 2.57, 2 at 2.71 and 2 at 2.98 Å) and 1 Ag at 3.13 Å [AgS₆ octahedron, uneven bonds, angles 74 to 109°]", "Ag2": "6 S (2 at 2.64, 2 at 2.65 and 2 at 3.31 Å), 1 Ag at 3.13 Å and 2 Zr at 3.31 Å [AgS₆ octahedron, uneven bonds, angles 74 to 123°; 2 more S at 3.82 Å]", "Cr1 and Cr2": "6 S at 2.43 to 2.46 Å [CrS₆ octahedron, angles 85 to 93°]", "Zr1": "6 S (2 at 2.54, 2 at 2.57 and 2 at 2.60 Å) and 2 Ag at 3.31 Å [ZrS₆ octahedron, angles 84 to 94°]", "Zr2": "6 S (2 at 2.51, 2 at 2.57 and 2 at 2.60 Å) [ZrS₆ octahedron, angles 84 to 94°]", "S1": "1 Cr at 2.46 Å, 2 Zr at 2.57 and 2.60 Å and 2 Ag at 2.71 and 3.31 Å", "S2": "2 Cr at 2.44 and 2.45 Å, 1 Zr at 2.54 Å and 2 Ag at 2.65 and 2.98 Å", "S3": "2 Cr at 2.43 and 2.44 Å, 1 Zr at 2.51 Å and 1 Ag at 2.57 Å", "S4": "1 Cr at 2.44 Å, 2 Zr at 2.57 and 2.60 Å and 1 Ag at 2.64 Å"}, "shortest_distances_of_other_pairs_Å": {"Ag–Cr": 3.27, "Cr–Zr": 3.51, "Cr–Cr": 3.6, "Zr–Zr": 3.67}, "lowest_mixture_of_other_formulas": [{"formula": "AgCrS2", "space_group": "R-3m", "share_of_atoms": 0.571, "formation_energy_eV_per_atom": -0.744, "structure_is_by_analogy": true}, {"formula": "ZrS2", "space_group": "P-3m1", "share_of_atoms": 0.429, "formation_energy_eV_per_atom": -1.793, "structure_is_from": "the Materials Project"}], "energy_above_that_mixture_meV_per_atom": 28}, "notes_on_the_results": {"notes": ["Through its 6 S, Ag1 shares faces with 2 Cr, edges with 2 Ag, and corners with 4 Cr and 8 Zr. Through its 6 S, Ag2 shares faces with 2 Zr, edges with 2 Ag, and corners with 8 Cr and 4 Zr. Through its 6 S, Cr1 shares faces with 2 Ag, edges with 2 Cr and 4 Zr, and corners with 4 Ag. Through its 6 S, Cr2 shares edges with 2 Cr and 4 Zr, and corners with 8 Ag. Through its 6 S, Zr1 shares faces with 2 Ag, edges with 4 Cr and 2 Zr, and corners with 4 Ag. Through its 6 S, Zr2 shares edges with 4 Cr and 2 Zr, and corners with 8 Ag.", "Another structure of this formula, one from the Materials Project in space group Imma, lies 22 meV per atom below the crystal. That structure has a formation energy of −1.188 eV per atom and 20.6 Å³ per atom, and is listed with 14 atoms in its primitive cell. On its own mesh of k-points, that structure's gap is 0.9 eV in r²SCAN (a full calculation may find another magnetic order, and a gap that differs by about 1 eV).", "The AgCrS₂ in the mixture lies 14 meV per atom below a measured form, which is in space group R3m (COD 1534298).", "Without a U, the gap in r²SCAN of a compound with moments on an open d shell can be several times too narrow."]}, "run_times": {"relaxation_and_ground_state": ["The learned potential PET-OMat, first guess at the structure, which DFT may not use (14 atoms): 7 s on 4 vCPUs (AMD EPYC).", "r²SCAN single point, 6 runs (14 atoms): from 21 s (36 k-points, light settings) to 47 s (36 k-points, spin-polarised) on 4 vCPUs (Intel Xeon), summing to 3.2 min.", "r²SCAN single point, 13 runs (spin-polarised): from 13 s to 25 s (both of those: 28 atoms, 16 k-points, light settings) on 16 vCPUs, summing to 4.1 min.", "r²SCAN relaxation (14 atoms, 36 k-points, spin-polarised, 7 steps): 21 s on 16 vCPUs (Intel Xeon).", "r²SCAN single point with band energies, 2 runs (28 atoms, 72 k-points, spin-polarised): 93 s (bands at 40 k-points) and 2.1 min (bands at 66 k-points) on 16 vCPUs (Intel Xeon).", "Together these used 2.4 vCPU-hours."]}}